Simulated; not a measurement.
{"material": "amorphous Si₆₄Ge₃₆ oxide", "family": "silicate glasses and oxynitrides", "design": {"base": "Si", "second": "Ge", "second_percent": 36, "third": null, "third_percent": 0, "fourth": null, "fourth_percent": 0, "nitrogen": 0}, "nominal_atomic_percent": {"Ge": 12.0, "O": 66.67, "Si": 21.33}, "method": "One cell of this glass, which learned potentials quenched from the melt and DFT then relaxed. One cell's values scatter about the glass's. Springs kept the hot anions from pairing. So fast a quench leaves more disorder than a real glass has, and the composition may really crystallise or unmix. VASP then calculated the cells in r²SCAN+rVV10 at one k-point, without spin. A cell counts as relaxed if no force is over 0.15 eV/Å. A learned potential proposes how the ions follow a strain or a field, and directions in which it slides are pinned. That can leave one cell's modulus a fifth too high. The moduli are Voigt's averages, an upper bound. Neighbours are counted within 1.32 times the cation's usual distance to its three nearest anions, and their means are over the cations. The mean bond length averages each kind of bond's median. The formation energy is from the elements' crystals and molecules, whose runs had their own cutoff and k-meshes, with no correction. The electrons' responses are plain r²SCAN's. The spectrum is of independent electrons on a finer mesh, with the empty bands raised by HSE06's shift. Tauc's line is fitted where α is 30,000 to 200,000 per cm, and no gap is given where it ends well below the cells' lowest transitions. The index is at 633 nm, from ε∞ in a finite field, with that spectrum's dispersion.", "check_against_measurements": {"summary": "Against measurements on dense films and bulk glasses of oxides and oxynitrides, this method's mean error, and its root-mean-square error in a change, were: density 1% low and 5% (45 cases); Young's modulus 18% low and 21% (29 cases); index 1% high and 3% (34 cases); dielectric constant κ 3% low and 37% (76 cases); Tauc gap 13% low and 23% (31 cases, and 1 with no value). Over amorphous materials of all sorts, they were 1% high and 2% for 50 bond lengths, and 1% high and 13% for 53 coordination numbers. No formation energy or thermal conductivity was compared.", "properties": {"density": {"bar": "met", "least_change_taken_as_resolved": "12%"}, "Young's modulus": {"bar": "missed, with an error in a change of 21% (23% among films), against a bar of 11% and 64% for predicting no change", "least_change_taken_as_resolved": "26%"}, "refractive index": {"bar": "missed, with an error in a change of 4.1% among films, against a bar of 3.5% and 19% for predicting no change", "least_change_taken_as_resolved": "7%"}, "dielectric constant κ": {"bar": "missed, with an error in a change of 37% (45% among films), against a bar of 15% and 90% for predicting no change", "least_change_taken_as_resolved": "45%"}, "Tauc gap": {"bar": "missed, with an error in a change of 23%, against a bar of 9% and 39% for predicting no change", "least_change_taken_as_resolved": "26%"}, "mean bond length": {"bar": "missed, with an error in a change of 2.7% among films, against a bar of 2% and 22% for predicting no change", "least_change_taken_as_resolved": "4%"}, "mean coordination number": {"bar": "missed, with an error in a change of 13% (15% among films), against a bar of 10% and 69% for predicting no change", "least_change_taken_as_resolved": "17%"}}}, "atoms_in_the_cell": {"Ge": 12, "O": 68, "Si": 22}, "density_g_per_cm3": 2.785, "youngs_modulus_gpa": 67.127, "mean_coordination": 4.0, "mean_bond_length_angstrom": 1.668, "formation_energy_ev_per_atom": -2.515, "bulk_modulus_gpa": 36.429, "shear_modulus_gpa": 28.136, "failures": [], "structure_from_the_learned_potential": {"cubic_cell_side_angstrom": 11.585, "positions_angstrom": {"Ge": [[4.454, 1.805, 0.424], [1.082, 7.935, 2.218], [4.644, 2.586, 4.707], [11.351, 10.163, 3.748], [7.708, 1.332, 4.501], [1.178, 0.459, 0.481], [6.7, 6.952, 1.7], [11.167, 5.235, 1.275], [7.944, 11.412, 11.415], [8.605, 4.689, 2.743], [3.789, 11.411, 7.352], [7.312, 2.416, 1.336]], "O": [[1.159, 7.607, 8.478], [3.066, 2.841, 0.512], [2.657, 9.253, 5.829], [4.452, 8.692, 0.141], [11.09, 8.876, 10.115], [0.435, 1.739, 5.534], [2.44, 0.302, 10.85], [6.112, 6.291, 0.197], [3.685, 10.457, 3.479], [4.768, 10.008, 6.933], [8.307, 6.794, 10.462], [0.122, 9.407, 2.226], [7.433, 11.218, 4.39], [4.388, 0.253, 1.252], [9.205, 1.674, 5.41], [11.483, 10.953, 0.142], [5.37, 4.202, 4.744], [1.625, 3.677, 10.017], [8.71, 4.552, 9.167], [3.969, 3.348, 8.818], [6.339, 5.613, 9.163], [8.666, 9.516, 5.969], [1.319, 10.732, 4.286], [2.438, 10.98, 8.408], [6.168, 1.806, 5.25], [9.243, 10.825, 10.405], [3.069, 2.991, 5.422], [8.986, 9.322, 3.301], [3.645, 7.688, 7.776], [6.552, 2.963, 8.869], [10.271, 5.267, 11.35], [4.926, 1.061, 7.86], [1.716, 2.735, 7.575], [7.203, 4.425, 6.866], [6.812, 6.324, 5.186], [1.94, 0.367, 2.052], [7.948, 1.852, 2.854], [4.008, 1.564, 3.423], [0.549, 2.061, 0.248], [8.281, 10.979, 1.484], [8.189, 6.368, 2.451], [11.454, 6.707, 2.171], [10.638, 11.235, 6.47], [11.022, 9.019, 5.042], [10.469, 6.517, 9.027], [3.106, 6.898, 10.175], [2.417, 5.314, 8.138], [8.025, 4.176, 4.324], [1.121, 4.533, 0.903], [6.685, 8.79, 4.353], [4.421, 10.292, 9.737], [6.503, 10.549, 11.05], [5.608, 2.724, 1.344], [9.692, 8.978, 0.668], [2.162, 8.214, 3.555], [4.626, 7.7, 5.392], [7.918, 4.033, 1.27], [5.015, 1.506, 10.411], [5.473, 6.924, 2.948], [10.507, 0.106, 3.877], [2.806, 0.599, 6.132], [10.55, 8.779, 7.618], [7.185, 8.601, 1.396], [2.139, 7.539, 0.911], [6.164, 8.188, 9.866], [2.173, 9.32, 10.594], [10.306, 4.369, 2.542], [7.79, 1.553, 11.473]], "Si": [[10.246, 9.649, 6.326], [10.407, 9.912, 11.122], [2.568, 6.843, 8.633], [5.117, 2.224, 8.972], [11.211, 7.937, 8.811], [10.639, 0.854, 5.35], [5.454, 9.425, 10.639], [6.695, 6.719, 10.305], [7.956, 9.724, 4.541], [3.489, 0.247, 2.619], [2.492, 9.644, 4.276], [6.829, 4.722, 5.314], [1.955, 1.997, 6.139], [2.998, 8.088, 11.274], [8.552, 9.4, 1.732], [2.844, 10.621, 9.923], [5.886, 7.413, 4.454], [9.462, 5.741, 10.024], [3.969, 8.631, 6.522], [1.599, 3.285, 11.58], [7.218, 4.394, 8.495], [2.422, 3.765, 8.614]]}}, "structure_relaxed_by_dft": {"cubic_cell_side_angstrom": 11.54, "positions_angstrom": {"Ge": [[4.454, 1.753, 0.465], [1.045, 7.917, 2.232], [4.606, 2.6, 4.662], [11.287, 10.156, 3.739], [7.689, 1.367, 4.468], [1.172, 0.451, 0.491], [6.659, 6.935, 1.674], [11.132, 5.203, 1.271], [7.933, 11.386, 11.313], [8.57, 4.689, 2.717], [3.785, 11.357, 7.311], [7.335, 2.406, 1.318]], "O": [[1.176, 7.588, 8.409], [3.079, 2.808, 0.576], [2.612, 9.2, 5.876], [4.454, 8.663, 0.138], [11.071, 8.807, 10.08], [0.425, 1.752, 5.535], [2.436, 0.328, 10.802], [6.072, 6.26, 0.173], [3.661, 10.364, 3.513], [4.769, 9.957, 6.881], [8.289, 6.743, 10.416], [0.111, 9.41, 2.208], [7.378, 11.211, 4.349], [4.385, 0.182, 1.265], [9.157, 1.705, 5.42], [11.42, 10.927, 0.111], [5.325, 4.225, 4.702], [1.655, 3.644, 10.018], [8.698, 4.51, 9.105], [3.991, 3.332, 8.802], [6.323, 5.572, 9.106], [8.59, 9.493, 5.941], [1.294, 10.706, 4.323], [2.414, 10.945, 8.358], [6.148, 1.852, 5.205], [9.216, 10.761, 10.302], [3.026, 3.009, 5.368], [8.919, 9.307, 3.278], [3.681, 7.636, 7.781], [6.563, 2.916, 8.832], [10.256, 5.198, 11.288], [4.922, 1.04, 7.84], [1.743, 2.698, 7.572], [7.165, 4.398, 6.822], [6.785, 6.329, 5.167], [1.933, 0.289, 2.054], [8.028, 1.886, 2.832], [3.971, 1.527, 3.417], [0.554, 2.066, 0.315], [8.239, 10.966, 1.443], [8.16, 6.374, 2.428], [11.357, 6.707, 2.13], [10.572, 11.198, 6.45], [10.945, 8.99, 5.015], [10.459, 6.465, 8.981], [3.068, 6.861, 10.166], [2.414, 5.279, 8.118], [7.979, 4.171, 4.293], [1.156, 4.54, 0.933], [6.603, 8.785, 4.315], [4.394, 10.242, 9.671], [6.485, 10.536, 10.95], [5.619, 2.64, 1.409], [9.639, 8.947, 0.652], [2.076, 8.163, 3.613], [4.563, 7.651, 5.353], [7.876, 4.051, 1.232], [5.021, 1.485, 10.401], [5.431, 6.879, 2.922], [10.448, 0.148, 3.862], [2.831, 0.611, 6.079], [10.479, 8.737, 7.591], [7.123, 8.591, 1.363], [2.151, 7.543, 0.961], [6.153, 8.152, 9.802], [2.159, 9.299, 10.576], [10.27, 4.332, 2.535], [7.812, 1.579, 11.383]], "Si": [[10.172, 9.614, 6.303], [10.369, 9.86, 11.054], [2.571, 6.807, 8.612], [5.124, 2.194, 8.958], [11.18, 7.892, 8.759], [10.582, 0.88, 5.346], [5.443, 9.392, 10.574], [6.676, 6.681, 10.244], [7.88, 9.711, 4.511], [3.48, 0.19, 2.632], [2.447, 9.592, 4.32], [6.788, 4.723, 5.28], [1.952, 1.996, 6.113], [2.988, 8.066, 11.255], [8.494, 9.383, 1.707], [2.822, 10.592, 9.877], [5.833, 7.39, 4.421], [9.445, 5.69, 9.973], [3.955, 8.578, 6.514], [1.623, 3.271, 0.046], [7.205, 4.351, 8.446], [2.439, 3.735, 8.609]]}}, "run_times": ["melt and quench on the learned potential PET-MAD-S 1.6 (with VASP's single points, to correct its pressure), 4 runs (99 atoms): 6,201 to 7,591 s each on 4 vCPUs (AMD EPYC).", "r²SCAN+rVV10 relaxation in VASP, 6 runs (99 to 102 atoms): 519 to 1,653 s each on 16 vCPUs (AMD EPYC, Intel Xeon).", "r²SCAN response to a field in VASP, 4 runs (99 to 102 atoms): 1,410 to 2,679 s each on 16 vCPUs (AMD EPYC).", "r²SCAN+rVV10 force constants in VASP, 4 runs (99 to 102 atoms): 1,139 to 3,195 s each on 16 vCPUs (AMD EPYC, Intel Xeon).", "r²SCAN+rVV10 elastic constants in VASP, 6 runs (99 to 102 atoms): 1,441 to 4,283 s each on 16 vCPUs (AMD EPYC, Intel Xeon).", "HSE06 levels in VASP, 4 runs (99 to 102 atoms): 247 to 324 s each on 16 vCPUs (AMD EPYC).", "r²SCAN optical spectrum in VASP, 4 runs (99 to 102 atoms): 504 to 1,074 s each on 16 vCPUs (AMD EPYC).", "melt and quench on the learned potential PET-MAD-S 1.6, 2 runs (102 atoms): 4,844 to 5,424 s each on 4 vCPUs (Intel Xeon)."]}